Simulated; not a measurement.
{"formula": "MoSe2", "space_group": "P6_3/mmc", "property": "point defect", "of": {"defect": "F on Se's site"}, "method": {"name": "HSE06 supercell at one k-point, with the atoms held where r²SCAN+rVV10 left them after a search in PBEsol, and corrected for its size", "program": "VASP 6.6.1, with our DFT code for the band gap and the permittivities, and pydefect 0.10.1 for the correction", "known_error": "Twenty donors' levels were 0.13 eV from measured ones on average, but the eight deeper than 0.1 eV were 0.3 off and the worst 1.2."}, "notes": ["Charges from +1 to −1 were calculated, in a supercell of 54 atoms whose images lie 9.9 Å apart. There, at one mean-value k-point, away from Γ, VASP relaxed nine defect structures with PBEsol, and then, with r²SCAN+rVV10, the best at each charge that the defect held. A relaxation stops, often at its first step in the second functional, once it is predicted to gain under 4 meV more in the first or 8 meV in the second, and that gain is counted. One that runs out of steps may have up to 50 meV left. The size correction (after Kumagai and Oba) uses a static permittivity of 6.5 to 16.3 by axis.", "Only the nearest neighbours are listed, so longer bonds may be left out.", "The remaining notes are on the crystal's structure and ground state.", "A real form can lie above another if it is made at high pressure or temperature. DFT can also misrank two forms, as r²SCAN puts rutile above anatase, and hcp Co above bcc."], "caution": "Some of these results are doubtful; see the notes after them.", "structure": {"cell": {"a": 3.309, "c": 13.224}, "sites": [["Mo", "2b", 0, 0, 0.25], ["Se", "4f", "1/3", "2/3", 0.1248]], "relaxed_in": "r²SCAN+rVV10", "starting_structure": "a calculated one from the Materials Project"}, "values": {"host_band_gap_eV": 1.48, "stable_charges": [1, 0], "transition_levels": [{"charges": "+1/0", "above_valence_band_eV": 0.52, "below_conduction_band_eV": 0.95}]}, "ground_state": {"method": "r²SCAN+rVV10", "program": "our DFT code", "energy_above_hull_meV_per_atom": 6, "magnetic_order": "none"}, "notes_on_the_results": {"notes": ["The perfect crystal gains by a distortion that a defect or a carrier set off in another calculation, so it is probably unstable at 0 K, and these numbers are for the undistorted form.", "VASP then ran HSE06 on three of the defect's structures and on the perfect cell, with the atoms held. Those are the states that were stable in r²SCAN or might become so, and the hybrid hasn't tested any other charge. The valence-band top is the perfect cell's highest level, moved by r²SCAN's step from its k-point to the true top, and the gap of 1.5 eV is HSE06's by our DFT code.", "As the Fermi level rises through the gap, the defect's charge goes from +1 to 0. (+1/0) lies 0.52 eV above the valence-band top and 0.95 eV below the conduction-band bottom. No negative state was found to be stable in the gap (though the crossing (0/−1) lies only 0.07 eV inside the conduction band).", "Counting from the valence-band top, the study from r²SCAN+rVV10's energies, in the same gap, has (+1/0) at 0.63 eV; (0/−1) at 1.42 eV.", "At a charge of +1, it has 3 Mo at 2.23 Å, where Se had 3 Mo at 2.53 Å, and lies 0.5 Å off the site. At a charge of 0, with one unpaired electron and 76% of the atoms' spin on one Mo, it has 2 Mo at 2.16 Å, where Se had 3 Mo at 2.53 Å, and lies 0.5 Å off the site.", "The remaining notes are on the crystal's structure and ground state.", "The crystal lies 6 meV per atom above another structure of this formula, one from the Materials Project in space group R3m.", "At its size, the gap in r²SCAN+rVV10 is typically 20 to 40% too narrow, by our tests, and can be under half the real one."]}, "run_times": {"this_property": ["Our DFT code, r²SCAN single point, 2 runs (6 atoms): 4 s (98 k-points) and 5 s (363 k-points) on 4 vCPUs (Intel Xeon).", "Our DFT code, r²SCAN single point with band energies, 4 runs (6 atoms): from 3 s (98 k-points, bands at 22 k-points) to 7 s (98 k-points, bands at 70 k-points) on 4 vCPUs, summing to 19 s.", "Our DFT code, HSE06 single point with band energies (6 atoms, 128 k-points, bands at 3 k-points): 32 s on 16 vCPUs (AMD EPYC).", "Our DFT code, r²SCAN DFPT Γ-point phonons, permittivity and Born charges with their ground state (6 atoms, 128 k-points, 128-point k-mesh for the density and further k-points of its own for the field's response): 53 s on 4 vCPUs (AMD EPYC).", "pydefect, finite-size charge corrections, 10 runs: 2 to 3 s each on 4 vCPUs (AMD EPYC), summing to 22 s.", "Its runs, timed or not, include those on the perfect crystal, and the semilocal search for the defect's structures."]}}